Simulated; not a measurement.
{"formula": "V6W5Mn", "space_group": "Immm", "property": "orbital make-up of the electronic states", "method": {"name": "r²SCAN, with Löwdin's projections of the states", "program": "our DFT code", "known_error": "In our tests on 61 crystals, our DFT code and VASP agreed within 0.05 eV on a centre and 1 point on a share nine times in ten, but another choice of orbitals often changes a share by 10 to 60% of itself, and typically moves a centre by 0.1 eV, or by 0.3 for an early metal's d and 0.7 for a metal's p."}, "notes": ["Our DFT code projects the states on free atoms' orbitals, made orthogonal by Löwdin's method, and our own script averages over energy, so counts and shares are approximate.", "A shell's centre is the mean energy of the middle 80% of its filled states, over all its element's atoms, and its marks are the means around their 10% and 90% points. Its count includes its share of the bonds, so a formally empty shell has one too.", "Energies are from the Fermi level, and states are counted down to −12 eV, or −17 for V 3d and W 5d. A shell may have gaps between its marks, so its centre is a mean and needn't be a level. Weight in a distant band can pull a mark far out, and the centre too.", "Densities of states are of both spins, and are converged to about 5%, except beside narrow peaks and in dips. Those at the Fermi level are averaged over about 0.1 eV, so beside a steep edge they take in its tail.", "The rest of the states lies in shells that aren't named, such as most elements' outer s, or in no orbital, as between the atoms. Most metals' empty p shells aren't projected on, so their neighbours' counts and shares take in part of that weight.", "These states are calculated without spin–orbit coupling, which would split W 5d.", "The remaining notes are on the crystal's structure and ground state.", "r²SCAN can give a metal moments that are too large, or that the real one lacks, and can choose the wrong order."], "structure": {"cell": {"a": 4.298, "b": 6.092, "c": 13.009}, "sites": [["V", "4g", 0, 0.25, 0], ["V", "8l", 0, 0.2504, 0.3334], ["W", "2b", 0, 0.5, 0.5], ["W", "4i", 0, 0, 0.1671], ["W", "4j", 0.5, 0, 0.3356], ["Mn", "2c", 0.5, 0.5, 0]], "relaxed_in": "r²SCAN", "starting_structure": "a calculated one from the Alexandria database"}, "values": {"filled_shells": {"V 3d": {"electrons_per_atom": 3.9, "centre_eV": -1.7, "lower_mark_eV": -3.8, "upper_mark_eV": -0.4}, "W 5d": {"electrons_per_atom": 5.1, "centre_eV": -2.26, "lower_mark_eV": -4.1, "upper_mark_eV": -0.6}, "Mn 3d": {"electrons_per_atom": 5.7, "centre_eV": -2.28, "lower_mark_eV": -3.7, "upper_mark_eV": -0.6}}, "states_at_the_fermi_level_per_eV_per_atom": 0.6, "mean_states_per_eV_per_atom_in_ranges_from_the_fermi_level": {"−1.5 to 0 eV": 1.32, "−0.3 to 0 eV": 0.84, "0 to 0.3 eV": 0.51, "0 to 1.5 eV": 0.62}, "shares_at_the_fermi_level_percent": {"V 3d": 47, "W 5d": 25, "Mn 3d": 8, "the rest": 20}, "states_at_the_fermi_level_per_eV_per_atom_of_its_element": {"V 3d": 0.56, "W 5d": 0.36, "Mn 3d": 0.59}}, "ground_state": {"method": "r²SCAN", "program": "our DFT code", "energy_above_hull_meV_per_atom": 37, "magnetic_order": "antiferromagnetic"}, "notes_on_the_results": {"notes": ["Within 1.5 eV of the Fermi level the density of states, per eV and atom and averaged over about 0.1 eV, is highest (1.65) at −0.65 eV. Within 1.5 eV of the Fermi level it is lowest (0.43) at +0.40 eV."]}, "run_times": {"this_property": ["Our DFT code, r²SCAN single point with density of states (24 atoms, 144 k-points, 825-point k-mesh for the density of states, spin-polarised): 2.6 min on 16 vCPUs (AMD EPYC)."]}}